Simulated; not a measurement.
{"formula": "Nb3Mn3Ge2Si", "space_group": "P-62m", "property": "electric field gradients and quadrupole couplings", "method": {"name": "r²SCAN", "program": "dft", "known_error": "In our tests on 74 crystals, none a known magnet or with a U, 83 quadrupole couplings lay typically 10% from the measured ones, but small ones can be far off, and in four salts with nearly degenerate d orbitals Fe's Mössbauer splittings were mostly 1.6 to 3 times too large."}, "notes": ["The gradients are for atoms at rest. Vzz is the tensor's principal value of largest size. A coupling is the size of eQVzz/h, for the isotope's tabulated quadrupole moment Q (Stone, IAEA, INDC(NDS)-0833, 2021).", "The remaining notes are on the crystal's structure and ground state.", "A non-collinear magnetic order, of which none was calculated, may be lower.", "r²SCAN can give a metal moments that are too large, or that the real one lacks, and can choose the wrong order.", "r²SCAN's large moments on Mn made several metals' volumes over 5% too large in our tests."], "caution": "Some of these results are doubtful; see the notes after them.", "values": {"sites": {"Nb": {"Vzz_1e21_V_per_m2": -3.43, "asymmetry": 0.69, "Vzz_axis": "at right angles to c (towards a neighbouring Si)", "isotope": "93Nb", "quadrupole_coupling_size_MHz": 26.6, "highest_NQR_line_MHz": 4.26}, "Mn": {"Vzz_1e21_V_per_m2": 1.41, "asymmetry": 0.64, "isotope": "55Mn", "quadrupole_coupling_size_MHz": 11.2, "highest_NQR_line_MHz": 3.15}, "Ge": {"Vzz_1e21_V_per_m2": -0.54, "asymmetry": 0.98, "isotope": "73Ge", "quadrupole_coupling_size_MHz": 2.54, "highest_NQR_line_MHz": 0.388}, "Si": {"Vzz_1e21_V_per_m2": -0.94, "asymmetry": 0.11}}}, "structure": {"cell": {"a": 6.592, "c": 3.607}, "sites": [["Nb", "3f", 0.4076, 0, 0], ["Mn", "3g", 0.7564, 0, 0.5], ["Ge", "2d", "1/3", "2/3", 0.5], ["Si", "1a", 0, 0, 0]], "relaxed_in": "r²SCAN", "starting_structure": "a guess, made by putting other elements into another crystal's structure, and relaxing or resizing it with learned potentials"}, "ground_state": {"method": "r²SCAN", "program": "dft", "energy_above_hull_meV_per_atom": 0, "magnetic_order": "antiferromagnetic"}, "notes_on_the_results": {"notes": ["By Löwdin's projections, Nb's d orbitals hold 4.48 electrons, and dxy + dx²−y² − (dxz + dyz)/2 − dz² is −0.09, with z along the axis of Vzz. These counts move charge from anions to cations, so they compare only between sites with like neighbours, and to about 0.03 electron. A positive imbalance makes Vzz more positive, but uneven p orbitals, which aren't counted, often outweigh it.", "At Mn, Ge and Si, a coarser mesh of k-points may change the gradient by up to a quarter, or by 0.04 × 10²¹ V/m² where it is small.", "The gradients are those of the magnetic state, whose order, uneven filling of the orbitals or slight distortion can give a site a gradient or an asymmetry that the structure's symmetry forbids. Where it makes a site's atoms differ, the largest is given. Vzz runs from −3.43 to −3.15 at Nb and from +0.94 to +1.41 at Mn. An NQR line leaves out the hyperfine field of that order, which would split it.", "Where the asymmetry is near 1, Vzz's sign and axis say little.", "The remaining notes are on the crystal's structure and ground state.", "In its magnetic order, a distortion shifts atoms by up to 0.02 Å, which is averaged out in the structure that is given."]}, "run_times": {"this_property": ["r²SCAN single point with electric field gradients, 2 runs (18 atoms, spin-polarised): 65 s (360 k-points) and 94 s (672 k-points) on 16 vCPUs (AMD EPYC).", "r²SCAN single point (18 atoms, 360 k-points, spin-polarised): 74 s on 16 vCPUs (AMD EPYC).", "Together these used 62 vCPU-minutes."]}}